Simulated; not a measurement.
{"formula": "KMn(HSO4)(SO4)·2H2O", "space_group": "P1", "property": "effective masses", "method": {"name": "r²SCAN+U without spin–orbit coupling or phonons, as the bare bands' conductivity masses, averaged over each edge's carriers at 300 K", "program": "The DFT code and BoltzTraP2 26.3.1"}, "notes": ["A carrier's mass is the harmonic mean over directions.", "The distance to the next band is the least at one k-point, among the states within 0.1 eV of the edge.", "A density-of-states mass is that of one band with both spins which would hold as many carriers.", "The moments are held in their order, which a real crystal may have lost at 300 K. Another order, even of nearly the same energy, can halve or double a heavy mass.", "Values are capped at 50 mₑ. A heavier mass is only rough, and the interpolation's noise can make it far too light.", "These masses can depend strongly on the U, and with the same U two codes differed by a quarter in one of our tests. Real carriers in such a crystal may hop as small polarons, which are left out.", "Coordinates of k are in the reciprocal axes of the conventional cell.", "The remaining notes are on the crystal's structure and ground state.", "In our tests on oxides of divalent Mn or Ni, the gap in r²SCAN with a U was mostly too narrow, by up to 1.8 eV.", "r²SCAN+U can choose the wrong magnetic order, or give one to a crystal that really has none."], "caution": "Some of these results are doubtful; see the notes after them.", "values": {"electron_mass_mₑ": 0.53, "electron_masses_by_direction_mₑ": {"at 14° from [1−1−1]": 0.51, "at 9° from [01−1]": 0.53, "at 26° from [111]": 0.56}, "electron_density_of_states_mass_mₑ": 0.33, "effective_density_of_conduction_states_at_300_K_per_cm3": 4.8e+18, "conduction_bottom_at": "Γ", "distance_to_the_next_conduction_band_of_its_spin_eV": 2.22, "distance_to_the_conduction_bottom_of_the_other_spin_eV": 0.23, "hole_mass_mₑ": 14, "hole_masses_by_direction_mₑ": {"at 25° from [1−1−1]": 6.5, "at 23° from [111]": 23, "at 10° from [1−11]": "over 50"}, "hole_density_of_states_mass_mₑ": 9.6, "effective_density_of_valence_states_at_300_K_per_cm3": 7.4e+20, "valence_top_at": "zone-boundary point k = (0.5, 0, 0)", "distance_to_the_next_valence_band_of_its_spin_eV": 0.01, "distance_to_the_valence_top_of_the_other_spin_eV": 1.25}, "structure": {"cell": {"a": 4.677, "b": 5.859, "c": 8.265, "alpha": 103.19, "beta": 98.89, "gamma": 96.99}, "sites": [["K", "1a", 0.0295, 0.0015, -0.0044], ["Mn", "1a", 0.999, 0.0025, 0.508], ["H", "1a", 0.0525, 0.6509, 0.6802], ["H", "1a", 0.3633, 0.7015, 0.6342], ["H", "1a", 0.4886, 0.5287, 0.0168], ["H", "1a", 0.6192, 0.2829, 0.3918], ["H", "1a", 0.912, 0.3404, 0.3285], ["S", "1a", 0.3725, 0.6756, 0.2589], ["S", "1a", 0.6113, 0.3175, 0.7524], ["O", "1a", 0.1894, 0.7702, 0.6519], ["O", "1a", 0.2021, 0.8701, 0.2913], ["O", "1a", 0.1984, 0.4409, 0.2259], ["O", "1a", 0.3696, 0.2837, 0.6049], ["O", "1a", 0.4825, 0.6966, 0.0942], ["O", "1a", 0.492, 0.2989, 0.9067], ["O", "1a", 0.6277, 0.7089, 0.3949], ["O", "1a", 0.7868, 0.554, 0.7822], ["O", "1a", 0.7906, 0.1262, 0.7167], ["O", "1a", 0.7848, 0.2155, 0.3558]], "relaxed_in": "r²SCAN+U (U = 1.7 eV on Mn)", "starting_structure": "a calculated one from the Materials Project"}, "ground_state": {"method": "r²SCAN+U", "program": "dft", "energy_above_hull_meV_per_atom": 3, "magnetic_order": "ferromagnetic", "kind_of_order_is_decided_in_this_method": false}, "notes_on_the_results": {"notes": ["Holes, whose edge lies at the zone-boundary point k = (0.5, 0, 0): 6.45 mₑ at 25° from [1−1−1], 23.0 at 23° from [111] and 65 at 10° from [1−11], with a harmonic mean of 14.0. Their density-of-states mass, that of one band with both spins which would hold as many carriers as all their valleys do, is 9.56 mₑ. At the edge's own wavevector, the next band of its spin lies 0.14 eV lower. Among the states within 0.1 eV of the edge, that vertical distance falls to about 0.01 eV. The other spin's edge lies about 1.25 eV lower.", "The remaining notes are on the crystal's structure and ground state.", "The magnetic order is undecided, since the lowest states are too close to rank with confidence.", "The gap depends on the order: in r²SCAN+U and on the same k-points, another state, with opposed spins and no net moment, has a gap that is 0.16 eV wider."], "on_the_method": {"known_error": "We have no test on magnets or on bands as narrow as its holes', whose masses depend strongly on the functional and the U, and whose real carriers often hop as small polarons."}}, "run_times": {"this_property": ["r²SCAN+U single point with band energies, 5 runs (19 atoms, 192 k-points, spin-polarised): from 49 s (bands at 133 k-points) to 1.7 min (bands at 320 k-points) on 16 vCPUs (Intel Xeon), summing to 6.2 min.", "BoltzTraP2, band interpolation and Boltzmann transport (19 atoms, 4 bands, 614 irreducible k-points): 7 s on 4 vCPUs (Intel Xeon).", "Together these used 1.7 vCPU-hours."]}}